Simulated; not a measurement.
{"formula": "HfNb4Ir5", "space_group": "P4/mmm", "property": "relaxed structure and formation energy", "method": {"name": "r²SCAN", "program": "dft", "known_error": "On alloys and other crystals with few anions or none in our tests, it missed measured formation enthalpies by 0.05 eV per atom and volumes by 1.5% on average. Its competing phases and elements may have used any of our builds. Put on one zero, their energies agreed within 0.13 meV per atom in nine of ten, but about one magnetic run in fifty ended in another state."}, "notes": ["A learned potential took the relaxation's first steps, and DFT finished it. No distortion of lower symmetry was looked for, except any that an order of spins or orbitals brings, so the crystal may be unstable against one.", "The values with spin–orbit coupling rest on a further run, with no atom moved. All the others leave it out.", "The hull is built from a list of measured and predicted phases of these elements, in the same method. Most of those were relaxed by a learned potential and then loosely by DFT, which in a few left the potential's cell as it was.", "In our tests the cohesive energies of 22 transition metals missed by 0.4 eV per atom on average, and a compound carries its elements' errors in proportion.", "The states at the Fermi level are averaged over about 0.1 eV.", "A label such as Nb1 counts that element's sites, in the structure's order.", "The formation energy is relative to hcp Hf, bcc Nb and fcc Ir.", "Our list of phases has no other structure of this formula, so none was compared."], "values": {"formation_energy_eV_per_atom": -0.632, "energy_above_hull_meV_per_atom": 51, "cohesive_energy_eV_per_atom": 7.4, "band_gap_eV": 0.0, "states_at_fermi_level_per_eV_per_atom": 0.74, "unenhanced_sommerfeld_coefficient_mJ_per_K2_per_mol_of_atoms": 1.74, "density_g_per_cm3": 15.58, "volume_Å3_per_atom": 16.11, "magnetic_order": "none", "formation_energy_with_spin_orbit_eV_per_atom": -0.63, "band_gap_with_spin_orbit_eV": 0.0, "states_at_fermi_level_with_spin_orbit_per_eV_per_atom": 0.74, "dimensions_of_bonding": 3, "is_polar": false, "nearest_neighbours_Å": {"Nb–Ir": 2.8, "Hf–Ir": 2.81}, "neighbours": {"Hf": "8 Ir at 2.81 Å and 4 Hf at 2.90 Å [cuboctahedron]", "Nb1": "8 Ir at 2.80 Å and 4 Nb at 2.90 Å [cuboctahedron]", "Nb2": "8 Ir at 2.80 Å and 4 Nb at 2.90 Å [cuboctahedron]", "Ir1": "8 Nb at 2.80 Å and 4 Ir at 2.90 Å [cuboctahedron]", "Ir2": "4 Nb at 2.80 Å, 4 Hf at 2.81 Å and 4 Ir at 2.90 Å [cuboctahedron]", "Ir3": "8 Nb at 2.80 Å and 4 Ir at 2.90 Å [cuboctahedron]"}, "shortest_distances_of_other_pairs_Å": {"Hf–Nb": 3.83}, "lowest_mixture_of_other_formulas": [{"formula": "NbIr", "space_group": "Cmcm", "share_of_atoms": 0.8, "formation_energy_eV_per_atom": -0.59}, {"formula": "HfIr", "space_group": "Cmcm", "share_of_atoms": 0.2, "formation_energy_eV_per_atom": -1.053, "structure_is_by_analogy": true}], "energy_above_that_mixture_meV_per_atom": 51}, "structure": {"cell": {"a": 2.905, "c": 19.095}, "sites": [["Hf", "1a", 0, 0, 0], ["Nb", "2g", 0, 0, 0.2004], ["Nb", "2g", 0, 0, 0.4001], ["Ir", "1d", 0.5, 0.5, 0.5], ["Ir", "2h", 0.5, 0.5, 0.1006], ["Ir", "2h", 0.5, 0.5, 0.3001]], "relaxed_in": "r²SCAN", "before_relaxation": {"source": "a calculated one from the Alexandria database", "space_group": "P4/mmm", "cell": {"a": 2.921, "c": 19.205}, "sites": [["Hf", "1a", 0, 0, 0], ["Nb", "2g", 0, 0, 0.2], ["Nb", "2g", 0, 0, 0.4], ["Ir", "1d", 0.5, 0.5, 0.5], ["Ir", "2h", 0.5, 0.5, 0.0999], ["Ir", "2h", 0.5, 0.5, 0.2997]]}}, "notes_on_the_results": {"notes": ["No lower state came from starting with parallel or opposed spins. The first, coarse run had moments, which died in the relaxation."]}, "run_times": {"relaxation_and_ground_state": ["The learned potential PET-MAD, first guess at the structure, which DFT may not use (10 atoms): 14 s on 4 vCPUs (AMD EPYC).", "r²SCAN single point, 18 runs (10 atoms): from 10 s (196 k-points, light settings) to 31 s (196 k-points, spin-polarised, light settings) on 4 vCPUs (AMD EPYC), summing to 6.0 min.", "r²SCAN single point, 3 runs (20 atoms, 121 k-points, spin-polarised, light settings): 11 to 16 s each on 16 vCPUs (AMD EPYC), summing to 39 s.", "r²SCAN relaxation, 3 runs (10 atoms): from 16 s (576 k-points, 4 steps) to 17 s (242 k-points, spin-polarised, 5 steps) on 16 vCPUs (AMD EPYC), summing to 50 s.", "r²SCAN single point with band energies (10 atoms, 256 k-points, bands at 155 k-points): 13 s on 16 vCPUs (AMD EPYC).", "r²SCAN single point with density of states (10 atoms, 100 k-points, 800-point k-mesh for the density of states): 20 s on 4 vCPUs (AMD EPYC).", "r²SCAN+SOC single point with density of states (10 atoms, 100 k-points, 800-point k-mesh for the density of states): 28 s on 16 vCPUs (AMD EPYC).", "Together these used 61 vCPU-minutes."]}}